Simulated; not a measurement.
{"formula": "Nb2NiSe6", "space_group": "C2/m", "property": "orbital make-up of the electronic states", "method": {"name": "r²SCAN+rVV10, with Löwdin's projections of the states", "program": "our DFT code", "known_error": "In our tests on 61 crystals, our DFT code and VASP agreed within 0.05 eV on a centre and 1 point on a share nine times in ten, but another choice of orbitals often changes a share by 10 to 60% of itself, and typically moves a centre by 0.1 eV, or by 0.3 for an early metal's d and 0.7 for a metal's p."}, "notes": ["Our DFT code projects the states on free atoms' orbitals, made orthogonal by Löwdin's method, and our own script averages over energy, so counts and shares are approximate.", "A shell's centre is the mean energy of the middle 80% of its filled states, over all its element's atoms, and its marks are the means around their 10% and 90% points. Its count includes its share of the bonds, so a formally empty shell has one too.", "Energies are from the Fermi level, and states are counted down to −12 eV, or −17 for Nb 4d and Se 4p. A shell may have gaps between its marks, so its centre is a mean and needn't be a level. Weight in a distant band can pull a mark far out, and the centre too.", "Densities of states are of both spins, and are converged to about 5%, except beside narrow peaks and in dips. Those at the Fermi level are averaged over about 0.1 eV, so beside a steep edge they take in its tail.", "The rest of the states lies in shells that aren't named, such as most elements' outer s, or in no orbital, as between the atoms. Most metals' empty p shells aren't projected on, so their neighbours' counts and shares take in part of that weight.", "These states are calculated without spin–orbit coupling, which would split Se 4p."], "structure": {"cell": {"a": 12.612, "b": 3.396, "c": 10.391, "beta": 118.29}, "sites": [["Ni", "2a", 0, 0, 0], ["Nb", "4i", 0.3225, 0, 0.7145], ["Se", "4i", 0.0021, 0, 0.2246], ["Se", "4i", 0.208, 0, 0.1171], ["Se", "4i", 0.3415, 0, 0.4625]], "relaxed_in": "r²SCAN+rVV10", "starting_structure": "a calculated one from the Open Quantum Materials Database"}, "values": {"filled_shells": {"Ni 3d": {"electrons_per_atom": 8.7, "centre_eV": -1.9, "lower_mark_eV": -3.9, "upper_mark_eV": -0.9}, "Nb 4d": {"electrons_per_atom": 4.0, "centre_eV": null, "lower_mark_eV": null, "upper_mark_eV": -1.0}, "Se 4p": {"electrons_per_atom": 4.3, "centre_eV": -3.19, "lower_mark_eV": -5.3, "upper_mark_eV": -1.0}}, "states_at_the_fermi_level_per_eV_per_atom": 0.2, "mean_states_per_eV_per_atom_in_ranges_from_the_fermi_level": {"−1.5 to 0 eV": 0.78, "−0.3 to 0 eV": 0.21, "0 to 0.3 eV": 0.15, "0 to 1.5 eV": 0.39}, "shares_at_the_fermi_level_percent": {"Nb 4d": 52, "Se 4p": 29, "Ni 3d": 11, "the rest": 7}, "states_at_the_fermi_level_per_eV_per_atom_of_its_element": {"Ni 3d": 0.2, "Nb 4d": 0.46, "Se 4p": 0.086}}, "ground_state": {"method": "r²SCAN+rVV10", "program": "our DFT code", "energy_above_hull_meV_per_atom": 14, "magnetic_order": "none"}, "notes_on_the_results": {"notes": ["Part of Nb 4d lies far down, among the s bands, which pull its lower mark down to −9.0 eV, and can pull its centre too, which comes out at −3.19 eV, so neither is given as a value.", "Within 1.5 eV of the Fermi level the density of states, per eV and atom and averaged over about 0.1 eV, is highest (1.46) at −1.15 eV. Within 1.5 eV of the Fermi level it is lowest (0.14) at +0.20 eV."]}, "run_times": {"this_property": ["Our DFT code, r²SCAN+rVV10 single point with density of states (9 atoms, 11×11×11 k-mesh, 20×20×20 k-mesh for the density of states): 3.1 min on 16 vCPUs (AMD EPYC)."]}}